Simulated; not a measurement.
{"formula": "SrCuAlS3", "space_group": "P2_1/m", "property": "band gap under pressure", "method": {"name": "r²SCAN, from cells of slightly less and more volume with the shape and atoms relaxed, at 0 K", "program": "dft", "known_error": "In our tests of r²SCAN on nine mostly stiff crystals without moments, the gap's dE/d ln V was on average 1.0 eV from the measured one and its dE/dP 7 meV per GPa, though a soft crystal's error per GPa can be many times that."}, "notes": ["The remaining notes are on the crystal's structure and ground state.", "r²SCAN puts Cu's and Ag's filled d levels too high, so such a compound's gap is typically 0.6 to 1.1 eV too narrow, and can close."], "caution": "Some of these results are doubtful; see the notes after them.", "structure": {"cell": {"a": 7.713, "b": 3.749, "c": 8.392, "beta": 106.39}, "sites": [["Sr", "2e", 0.2043, 0.25, 0.2541], ["Cu", "2e", 0.0737, 0.25, 0.5855], ["Al", "2e", 0.6684, 0.25, 0.15], ["S", "2e", 0.1222, 0.25, 0.8682], ["S", "2e", 0.5486, 0.25, 0.8559], ["S", "2e", 0.7555, 0.25, 0.45]], "relaxed_in": "r²SCAN", "starting_structure": "a calculated one from the Open Quantum Materials Database"}, "values": {"gap_slope_with_pressure_meV_per_GPa": -4.4, "gap_slope_with_log_volume_eV": 0.29, "least_direct_gap_slope_with_log_volume_eV": 0.29, "hydrostatic_bulk_modulus_GPa": 64.6}, "ground_state": {"method": "r²SCAN", "program": "dft", "energy_above_hull_meV_per_atom": 103, "band_gap_eV": 1.49, "magnetic_order": "none"}, "notes_on_the_results": {"notes": ["With 2% less and more volume (steps of 0.02 in ln V), and the shape and atoms relaxed, the pressure changes by +1.34 and −1.24 GPa, which is a bulk modulus of 64.6 GPa. Each 1% of volume changes a by 0.54%, b by 0.29% and c by 0.18%, and the angles too.", "The r²SCAN gap changes by −6 meV when squeezed and by +6 meV when stretched, so dE/d ln V is 0.29 eV and dE/dP is −4.4 meV per GPa.", "The gap stays direct, so the least direct gap has nearly the same slope.", "A slope of under 1 eV in the volume is within the method's error, so even its sign is unsure."]}, "run_times": {"this_property": ["r²SCAN relaxation in a fixed cell, 7 runs (12 atoms, 168 k-points): from 12 s (3 steps) to 19 s (5 steps) on 16 vCPUs (AMD EPYC), summing to 1.7 min.", "r²SCAN single point with band energies, 3 runs (12 atoms, 36 k-points, bands at 46 k-points): 13 to 16 s each on 4 vCPUs, summing to 44 s.", "Together these used 30 vCPU-minutes."]}}